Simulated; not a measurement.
{"formula": "CeRh3", "space_group": "Pm-3m", "property": "relaxed structure and ground state", "method": {"name": "rVV10", "program": "VASP 6.6.1", "in_general": "The crystal is relaxed with density functional theory in VASP, a plane-wave PAW code, using rVV10, a nonlocal van der Waals functional, with spin. DFT starts from a learned potential's guess (PET-MAD or PET-OMat) where that lies near the starting structure, and from the starting structure too where the guess goes far. A few collinear magnetic orders are tried wherever a moment survives, and the relaxation keeps the starting symmetry unless such an order lowers it. All this is at 0 K, for perfectly ordered crystals, without zero-point energy, spin–orbit coupling or a Hubbard U. VASP gives the energies, forces and stresses, and our own optimiser moves the atoms and the cell, with the stress corrected for the finite cutoff."}, "notes": ["Ce's 4f electrons are in the valence. Functionals often place such levels poorly, and we haven't tested rVV10 on them."], "structure": {"cell": {"a": 4.108}, "sites": [["Ce", "1a", 0, 0, 0], ["Rh", "3c", 0, 0.5, 0.5]], "relaxed_in": "rVV10", "starting_structure": "a measured one from the Crystallography Open Database", "before_relaxation": {"space_group": "Pm-3m", "cell": {"a": 4.023}, "sites": [["Ce", "1a", 0, 0, 0], ["Rh", "3c", 0, 0.5, 0.5]]}}, "values": {"volume_Å3_per_atom": 17.33, "density_g_per_cm3": 10.75, "formation_energy_eV_per_atom": -0.621, "band_gap_eV": 0.0, "magnetic_order": "none"}, "measured": ["Measured at an unlisted temperature: a = 4.023 Å (Harris et al., Journal of the Less-Common Metals 29, 299, 1972; COD 1524497). The relaxed volume is 6.5% larger."], "notes_on_the_results": {"notes": ["Relaxed CeRh₃: space group Pm-3m, 4 atoms in the primitive cell, 17.33 Å³ per atom, 10.75 g/cm³", "Neighbours: Ce has 12 Rh at 2.90 Å [cuboctahedron]. Rh has 4 Ce at 2.90 Å and 8 Rh at 2.90 Å [cuboctahedron].", "Formation energy: −0.621 eV per atom, from fcc Ce (space group Fm-3m) and fcc Rh (space group Fm-3m).", "Magnetism: no moments. No lower state came from starting with parallel or opposed spins.", "Band gap (rVV10): none, so it is a metal. The density of states at the Fermi level, averaged over about 0.1 eV, is 0.93 per eV per atom."]}, "run_times": {"this_calculation": ["VASP, rVV10 single point, 8 runs (light settings): from 41 s (4 atoms, 5×5×5 k-mesh, spin-polarised) to 8.1 min (8 atoms, 216 k-points, spin-polarised) on 16 vCPUs, summing to 23 min.", "The learned potential PET-OMat, finite-difference Hessian to precondition DFT's relaxation, 2 runs (4 atoms): 9 s each on 4 vCPUs (AMD EPYC).", "VASP, rVV10 relaxation, 2 runs (4 atoms, 3 steps): 95 s (250 k-points) and 3.3 min (1,458 k-points) on 16 vCPUs (AMD EPYC).", "VASP, rVV10 single point with band energies (4 atoms, 686 k-points, bands at 78 k-points): 1.8 min on 16 vCPUs (AMD EPYC).", "Together these used 8.0 vCPU-hours."]}}